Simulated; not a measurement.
{"material": "amorphous Sn₇₃W₁₄Zn₁₃ oxide", "family": "amorphous oxide semiconductors", "design": {"base": "Sn", "second": "Zn", "second_percent": 13, "third": "W", "third_percent": 14, "fourth": null, "fourth_percent": 0}, "nominal_atomic_percent": {"O": 66.78, "Sn": 24.25, "W": 4.65, "Zn": 4.32}, "method": "One cell of this glass, which learned potentials quenched from the melt and DFT then relaxed. One cell's values scatter about the glass's. Springs kept the hot anions from pairing. So fast a quench leaves more disorder than a real glass has, and the composition may really crystallise or unmix. VASP then calculated the cells in r²SCAN+rVV10 at one k-point, without spin. A cell counts as relaxed if no force is over 0.15 eV/Å. A learned potential proposes how the ions follow a strain or a field, and directions in which it slides are pinned. That can leave one cell's modulus a fifth too high. The moduli are Voigt's averages, an upper bound. Neighbours are counted within 1.32 times the cation's usual distance to its three nearest anions, and their means are over the cations. The mean bond length averages each kind of bond's median. The formation energy is from the elements' crystals and molecules, whose runs had their own cutoff and k-meshes, with no correction. The electrons' responses are plain r²SCAN's. ε∞ is from our DFT code, by perturbation theory on a 3×3×3 mesh, with the cells as VASP had relaxed them. The ions' part of κ is VASP's, with Born charges from a finite field at one k-point. The spectrum is VASP's, of independent electrons on a 3×3×3 mesh, with the empty bands raised by HSE06's shift. Tauc's line is fitted where α is 30,000 to 200,000 per cm, and no gap is given where it ends well below the cells' lowest transitions. The index is at 633 nm, from our DFT code's ε∞, with that spectrum's dispersion.", "check_against_measurements": {"summary": "Against measurements on dense films and bulk glasses of oxides and oxynitrides, this method's mean error, and its root-mean-square error in a change, were: density 1% low and 5% (45 cases); Young's modulus 18% low and 21% (29 cases); index 1% high and 3% (34 cases); dielectric constant κ 3% low and 37% (76 cases); Tauc gap 13% low and 23% (31 cases, and 1 with no value). Over amorphous materials of all sorts, they were 1% high and 2% for 50 bond lengths, and 1% high and 13% for 53 coordination numbers. No formation energy or thermal conductivity was compared. Those cases had ε∞ from VASP's finite field at one k-point, so the index and κ with our DFT code's ε∞ haven't been compared with measurements.", "properties": {"density": {"bar": "met", "least_change_taken_as_resolved": "12%"}, "Young's modulus": {"bar": "missed, with an error in a change of 21% (23% among films), against a bar of 11% and 64% for predicting no change", "least_change_taken_as_resolved": "26%"}, "refractive index": {"bar": "missed, with an error in a change of 4.1% among films, against a bar of 3.5% and 19% for predicting no change", "least_change_taken_as_resolved": "7%"}, "dielectric constant κ": {"bar": "missed, with an error in a change of 37% (45% among films), against a bar of 15% and 90% for predicting no change", "least_change_taken_as_resolved": "57%"}, "mean bond length": {"bar": "missed, with an error in a change of 2.7% among films, against a bar of 2% and 22% for predicting no change", "least_change_taken_as_resolved": "4%"}, "mean coordination number": {"bar": "missed, with an error in a change of 13% (15% among films), against a bar of 10% and 69% for predicting no change", "least_change_taken_as_resolved": "17%"}}}, "atoms_in_the_cell": {"O": 67, "Sn": 24, "W": 5, "Zn": 4}, "density_g_per_cm3": 6.494, "youngs_modulus_gpa": 107.269, "mean_coordination": 5.515, "mean_bond_length_angstrom": 2.028, "formation_energy_ev_per_atom": -1.808, "static_dielectric_constant": 12.545, "refractive_index": 2.08, "tauc_gap_ev": 3.162, "bulk_modulus_gpa": 95.721, "shear_modulus_gpa": 40.842, "electronic_dielectric_constant": 4.139, "hse06_gap_between_levels_at_gamma_ev": 2.976, "failures": [], "structure_from_the_learned_potential": {"cubic_cell_side_angstrom": 10.94, "positions_angstrom": {"O": [[5.226, 3.69, 8.661], [9.017, 10.904, 4.187], [9.136, 8.011, 4.411], [0.412, 10.794, 3.107], [7.639, 6.152, 1.846], [7.506, 9.236, 2.593], [2.18, 9.322, 1.582], [10.125, 3.332, 7.217], [6.295, 1.288, 7.744], [7.107, 8.162, 0.07], [6.263, 1.0, 3.0], [1.99, 7.416, 8.194], [5.475, 5.033, 0.009], [10.468, 8.642, 1.947], [0.517, 5.136, 0.541], [2.722, 4.115, 0.891], [3.887, 10.057, 4.395], [3.239, 5.453, 9.409], [8.317, 5.956, 9.377], [1.681, 0.564, 5.514], [2.862, 1.589, 3.232], [5.782, 6.454, 8.007], [10.553, 5.102, 3.382], [4.558, 2.36, 0.714], [5.797, 8.098, 4.101], [8.978, 1.292, 1.997], [3.76, 7.046, 1.678], [7.498, 2.543, 5.533], [9.969, 2.832, 10.854], [2.847, 3.673, 7.203], [2.686, 4.631, 3.401], [8.873, 1.144, 9.104], [4.674, 3.485, 5.486], [1.687, 8.808, 5.274], [0.595, 10.014, 9.738], [4.259, 0.514, 6.523], [5.277, 4.253, 2.846], [3.417, 1.924, 8.959], [0.734, 1.074, 8.159], [3.909, 6.299, 6.16], [6.779, 0.29, 0.018], [7.355, 3.29, 10.931], [1.571, 1.693, 10.856], [0.627, 2.829, 2.165], [7.681, 3.89, 7.909], [1.279, 3.188, 5.271], [1.684, 7.315, 0.136], [10.072, 2.576, 4.423], [4.242, 7.987, 10.08], [6.87, 5.933, 4.904], [1.075, 3.886, 9.394], [9.013, 0.279, 6.793], [4.943, 9.582, 1.629], [0.998, 5.528, 5.777], [3.513, 10.407, 10.609], [4.509, 8.706, 6.833], [9.065, 10.37, 0.256], [9.273, 5.325, 5.82], [10.392, 9.092, 6.788], [7.766, 3.608, 3.126], [10.787, 6.274, 8.217], [7.222, 8.515, 6.725], [6.74, 10.543, 5.32], [2.471, 10.071, 7.693], [1.475, 7.011, 3.346], [6.109, 9.725, 8.991], [8.831, 9.129, 8.986]], "Sn": [[9.259, 5.137, 7.851], [6.793, 4.407, 1.558], [0.961, 1.641, 3.859], [1.104, 8.9, 3.269], [10.184, 10.491, 8.305], [2.216, 0.3, 9.404], [3.943, 3.677, 10.197], [4.597, 2.4, 7.228], [8.362, 1.563, 0.092], [2.925, 4.711, 5.419], [8.683, 9.499, 5.661], [5.897, 10.26, 7.106], [1.087, 2.91, 7.596], [5.787, 7.214, 5.97], [5.793, 10.083, 3.537], [8.153, 2.016, 7.352], [9.265, 10.205, 2.294], [7.572, 7.281, 3.398], [1.285, 5.993, 9.575], [1.99, 5.912, 1.841], [8.046, 1.745, 3.782], [3.91, 7.11, 8.261], [3.758, 3.098, 2.456], [6.604, 5.025, 9.288]], "W": [[10.572, 4.413, 4.931], [0.668, 3.172, 0.419], [3.696, 8.59, 0.757], [2.811, 10.19, 5.902], [7.52, 9.567, 10.159]], "Zn": [[0.454, 8.88, 0.282], [4.944, 0.527, 0.416], [6.405, 4.06, 4.646], [0.672, 7.522, 6.724]]}}, "structure_relaxed_by_dft": {"cubic_cell_side_angstrom": 10.927, "positions_angstrom": {"O": [[5.231, 3.685, 8.654], [9.004, 10.9, 4.176], [9.153, 8.022, 4.387], [0.401, 10.778, 3.097], [7.64, 6.176, 1.828], [7.493, 9.247, 2.581], [2.18, 9.283, 1.615], [10.107, 3.348, 7.192], [6.298, 1.297, 7.72], [7.058, 8.14, 0.057], [6.214, 1.033, 3.005], [2.002, 7.391, 8.169], [5.466, 5.036, 0.023], [10.439, 8.62, 1.942], [0.514, 5.12, 0.559], [2.719, 4.084, 0.895], [3.877, 10.056, 4.388], [3.245, 5.431, 9.401], [8.32, 5.948, 9.4], [1.656, 0.548, 5.517], [2.85, 1.585, 3.242], [5.803, 6.447, 7.996], [10.541, 5.091, 3.384], [4.578, 2.351, 0.725], [5.789, 8.096, 4.094], [8.93, 1.292, 1.983], [3.756, 7.016, 1.684], [7.48, 2.556, 5.522], [9.962, 2.802, 10.837], [2.839, 3.664, 7.197], [2.699, 4.617, 3.401], [8.848, 1.144, 9.086], [4.663, 3.473, 5.47], [1.691, 8.776, 5.269], [0.593, 9.997, 9.726], [4.245, 0.521, 6.513], [5.287, 4.252, 2.844], [3.429, 1.911, 8.952], [0.723, 1.074, 8.15], [3.92, 6.284, 6.15], [6.757, 0.288, 0.013], [7.359, 3.312, 10.901], [1.581, 1.693, 10.831], [0.614, 2.81, 2.173], [7.666, 3.905, 7.887], [1.267, 3.188, 5.264], [1.693, 7.304, 0.133], [10.052, 2.565, 4.427], [4.242, 7.978, 10.065], [6.882, 5.937, 4.894], [1.058, 3.891, 9.379], [9.009, 0.288, 6.779], [4.943, 9.558, 1.64], [1.0, 5.523, 5.779], [3.488, 10.374, 10.608], [4.507, 8.699, 6.815], [9.055, 10.359, 0.247], [9.258, 5.364, 5.814], [10.392, 9.083, 6.78], [7.788, 3.624, 3.107], [10.77, 6.278, 8.228], [7.232, 8.509, 6.697], [6.732, 10.544, 5.298], [2.482, 10.054, 7.698], [1.449, 6.982, 3.345], [6.104, 9.709, 8.959], [8.821, 9.104, 8.974]], "Sn": [[9.232, 5.163, 7.836], [6.802, 4.427, 1.555], [0.947, 1.633, 3.866], [1.07, 8.872, 3.277], [10.167, 10.475, 8.299], [2.213, 0.297, 9.394], [3.957, 3.663, 10.199], [4.597, 2.4, 7.219], [8.334, 1.567, 0.078], [2.925, 4.707, 5.417], [8.692, 9.5, 5.653], [5.89, 10.26, 7.08], [1.075, 2.912, 7.591], [5.789, 7.21, 5.96], [5.776, 10.083, 3.531], [8.153, 2.029, 7.333], [9.254, 10.202, 2.283], [7.575, 7.296, 3.389], [1.297, 5.985, 9.56], [1.997, 5.885, 1.851], [8.021, 1.754, 3.772], [3.924, 7.095, 8.252], [3.782, 3.074, 2.472], [6.607, 5.016, 9.292]], "W": [[10.546, 4.403, 4.94], [0.67, 3.168, 0.426], [3.692, 8.567, 0.762], [2.807, 10.168, 5.901], [7.502, 9.55, 10.148]], "Zn": [[0.448, 8.857, 0.28], [4.922, 0.506, 0.437], [6.403, 4.073, 4.643], [0.676, 7.502, 6.705]]}}, "run_times": ["r²SCAN response to a field in our DFT code, 4 runs (100 to 101 atoms): 30 to 32 s each on one H100."]}